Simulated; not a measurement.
{"formula": "KGdO2", "space_group": "R-3m", "property": "magnetic ordering temperature, exchange couplings and magnons", "method": {"name": "r²SCAN fit to collinear orders' energies, with a classical Monte Carlo", "program": "The DFT code and UppASD 6.0.2", "known_error": "Our tests had too few crystals with such spins to give its error."}, "notes": ["These values belong to the calculated collinear order, which may well not be the real one, and another order would have others.", "The couplings are from the energies of collinear orders, with the relaxed crystal held. 16 runs were made, in cells of up to 16 atoms. The k-meshes have 36 to 100 points.", "The model leaves out anisotropy, which can hold a collinear order against a small gain.", "The Curie–Weiss temperature is much rougher than an ordering temperature, and can have the wrong sign where couplings compete.", "A coupling's neighbours are the number of such pairs that an atom of its first site has, on average.", "With the same couplings, quantum spins S would have mean-field and Curie–Weiss temperatures (S + 1)/S times as large as these classical ones.", "The model leaves out the spins' dipolar energy, which matters where they order at a few kelvin.", "The remaining notes are on the crystal's structure and ground state.", "The gap in r²SCAN is typically 20 to 30% too narrow, by our tests.", "r²SCAN can choose the wrong magnetic order, or give one to a crystal that really has none."], "caution": "Some of these results are doubtful; see the notes after them.", "values": {"neel_temperature_K": null, "mean_field_temperature_K": null, "curie_weiss_temperature_K": -25, "model_keeps_the_order": false, "magnon_bandwidth_meV": null, "mean_spins_with_what_they_induce_μB": {"Gd": 7.0}, "chief_couplings": [{"pair": "Gd–Gd", "distance_Å": 3.52, "neighbours": 6, "spins": "67% opposed", "J_meV": -1.08}, {"pair": "Gd–Gd", "distance_Å": 6.09, "neighbours": 6, "spins": "67% opposed", "J_meV": -0.01}, {"pair": "Gd–Gd", "distance_Å": 6.53, "neighbours": 6, "spins": "33% opposed", "J_meV": 0.0}, {"pair": "Gd–Gd", "distance_Å": 7.03, "neighbours": 6, "spins": "parallel", "J_meV": 0.0}, {"pair": "Gd–Gd", "distance_Å": 7.42, "neighbours": 6, "spins": "opposed", "J_meV": 0.0}]}, "structure": {"cell": {"a": 3.517, "c": 18.623}, "sites": [["K", "3a", 0, 0, 0], ["Gd", "3b", 0, 0, 0.5], ["O", "6c", 0, 0, 0.2296]], "relaxed_in": "r²SCAN", "starting_structure": "a calculated one from the Materials Project"}, "ground_state": {"method": "r²SCAN", "program": "dft", "energy_above_hull_meV_per_atom": 0, "magnetic_order": "antiferromagnetic"}, "notes_on_the_results": {"notes": ["They are fitted to E = −Σ J e·e over pairs of unit vectors, so a positive J favours parallel spins. There are 5 couplings, out to 7.4 Å, which take in those of longer bonds. The fit misses the energies by 0.00 meV per spin, where those energies span 4.4 meV per spin.", "All of one atom's couplings add up to: Gd +2.21 meV. In such a sum each counts as positive where it favours this order. In the model, parallel spins lie 4.4 meV per spin above this order, with the structure held.", "Cooled in UppASD, the model ends in a spiral or canted state, 0.49 meV per spin below this order. That gain is 30.8% of the cooled state's energy. In that state the Gd–Gd pairs at 3.52 Å that are parallel in this order have a mean cosine of −0.50, and the Gd–Gd pairs at 3.52 Å that are opposed in this order have a mean cosine of −0.50.", "In a classical Monte Carlo (UppASD) the cooled state orders at 3.7 K, against 12 K in mean field. Since that state isn't the collinear order that was calculated, neither of its temperatures is given as a value. In one direction its order has next to no stiffness, since its layers or chains are hardly coupled or since couplings cancel, and a lone layer or chain of such spins never quite orders. So the Monte Carlo's figure is only an estimate: the temperature at which the order spreads across the finite sample that was simulated, or across one of its layers. Whether and where the real crystal orders would depend on its anisotropy and on quantum fluctuations, which are left out."]}, "run_times": {"this_property": ["r²SCAN single point, 16 runs (spin-polarised): from 9 s (8 atoms, 100 k-points) to 82 s (16 atoms, 48 k-points) on 4 vCPUs (Intel Xeon), summing to 7.6 min.", "UppASD, classical Heisenberg Monte Carlo temperature scan with the model's ground state (2 spins and 30 couplings per cell, supercells of some thousands of spins): 53 s on 16 vCPUs (AMD EPYC).", "Together these used 45 vCPU-minutes."]}}